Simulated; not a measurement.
{"formula": "C22H22N6O4", "space_group": "P-1", "property": "Bader charges", "method": {"name": "r²SCAN+rVV10, with Bader's analysis of the density", "program": "our DFT code", "known_error": "In our tests on over 100 crystals, our DFT code's and VASP's mean charges of an element differed by 0.01 e in the median, and by about 0.3 e at most, in perchlorates, where our DFT code's match a calculation with all the electrons."}, "notes": ["Sites are numbered by element in the order of the structure's list, and are given only where an element's atoms differ by 0.05 e or more.", "A Bader charge is not an oxidation state: in a salt it's usually smaller, and in an alloy it also counts how the atoms share the space.", "Our own script averages the atoms' charges, and gives any maximum of the density on a bond between two like atoms of a non-metal or metalloid to those atoms.", "The remaining notes are on the crystal's structure and ground state.", "In a crystal of molecules, the gap in r²SCAN+rVV10 was typically 35 to 45% narrower than by G₀W₀ in our tests."], "values": {"mean_charges_e": {"C": 0.44, "H": 0.14, "O": -1.26, "N": -1.3}, "charges_of_unlike_sites_e": {"C1": -0.03, "C2": 0.01, "C3": -0.03, "C4": 1.04, "C5": 0.53, "C6": -0.02, "C7": 0.54, "C8": 1.67, "C9": 0.46, "C10": 0.37, "C11": 0.34, "H1": 0.11, "H2": 0.05, "H3": 0.07, "H4": 0.07, "H5": 0.09, "H6": 0.11, "H7": 0.1, "H8": 0.09, "H9": 0.14, "H10": 0.08, "H11": 0.63, "N1": -1.25, "N2": -1.34, "N3": -1.31}, "mean_basin_volumes_Å3": {"C": 9.1, "H": 5.7, "O": 17.1, "N": 13.2}}, "structure": {"cell": {"a": 4.73, "b": 9.088, "c": 11.92, "alpha": 69.67, "beta": 89.08, "gamma": 84.44}, "sites": [["C", "2i", 0.0165, 0.3882, 0.2172], ["C", "2i", 0.021, 0.0842, 0.961], ["C", "2i", 0.0806, 0.1243, 0.356], ["C", "2i", 0.0916, 0.547, 0.4557], ["C", "2i", 0.1146, 0.9155, 0.7111], ["C", "2i", 0.1451, 0.2799, 0.3214], ["C", "2i", 0.1736, 0.6622, 0.846], ["C", "2i", 0.2502, 0.1579, 0.0031], ["C", "2i", 0.2957, 0.7422, 0.3368], ["C", "2i", 0.3483, 0.325, 0.3969], ["C", "2i", 0.4168, 0.611, 0.3166], ["H", "2i", 0.0559, 0.5114, 0.1853], ["H", "2i", 0.0729, 0.0921, 0.8695], ["H", "2i", 0.1747, 0.8375, 0.0481], ["H", "2i", 0.1774, 0.035, 0.4356], ["H", "2i", 0.1721, 0.0357, 0.6844], ["H", "2i", 0.2788, 0.5806, 0.927], ["H", "2i", 0.3411, 0.2465, 0.4894], ["H", "2i", 0.3386, 0.8628, 0.2914], ["H", "2i", 0.4247, 0.4037, 0.7457], ["H", "2i", 0.4347, 0.6862, 0.6341], ["H", "2i", 0.5288, 0.1272, 0.1295], ["O", "2i", 0.3092, 0.2919, 0.9481], ["O", "2i", 0.38, 0.067, 0.1039], ["N", "2i", 0.0955, 0.7023, 0.4233], ["N", "2i", 0.2408, 0.8108, 0.8101], ["N", "2i", 0.2881, 0.4864, 0.3929]], "relaxed_in": "r²SCAN+rVV10", "starting_structure": "a measured one from the Crystallography Open Database"}, "ground_state": {"method": "r²SCAN+rVV10", "program": "our DFT code", "energy_above_hull_meV_per_atom": 195, "magnetic_order": "none"}, "notes_on_the_results": {"notes": ["The remaining notes are on the crystal's structure and ground state.", "Its volume ends 7% smaller than in the measured structure from which it began. The calculation leaves out thermal and zero-point expansion."]}, "run_times": {"this_property": ["Our DFT code, r²SCAN+rVV10 single point with Bader charges (54 atoms, 84 k-points): 44 s on 16 vCPUs (Intel Xeon)."]}}